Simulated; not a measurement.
{"formula": "Y5TaRu6", "space_group": "Immm", "property": "relaxed structure and formation energy", "method": {"name": "r²SCAN", "program": "dft", "known_error": "On alloys and other crystals with few anions or none in our tests, it missed measured formation enthalpies by 0.05 eV per atom and volumes by 1.5% on average. Its competing phases and elements may have used any of our builds. Put on one zero, their energies agreed within 0.13 meV per atom in nine of ten, but about one magnetic run in fifty ended in another state."}, "notes": ["A learned potential took the relaxation's first steps, and DFT finished it. No distortion of lower symmetry was looked for, except any that an order of spins or orbitals brings, so the crystal may be unstable against one.", "The values with spin–orbit coupling rest on a further run, with no atom moved. All the others leave it out.", "The hull is built from a list of measured and predicted phases of these elements, in the same method. Most of those were relaxed by a learned potential and then loosely by DFT, which in a few left the potential's cell as it was.", "In our tests the cohesive energies of 22 transition metals missed by 0.4 eV per atom on average, and a compound carries its elements' errors in proportion.", "The states at the Fermi level are averaged over about 0.1 eV.", "A label such as Y1 counts that element's sites, in the structure's order.", "The formation energy is relative to hcp Y (ferromagnetic in r²SCAN, unlike the real metal; the moments lower that metal by about 40 meV per Y atom), bcc Ta and hcp Ru.", "Our list of phases has no other structure of this formula, so none was compared."], "values": {"formation_energy_eV_per_atom": -0.353, "energy_above_hull_meV_per_atom": 17, "cohesive_energy_eV_per_atom": 5.88, "band_gap_eV": 0.0, "states_at_fermi_level_per_eV_per_atom": 0.5, "unenhanced_sommerfeld_coefficient_mJ_per_K2_per_mol_of_atoms": 1.18, "density_g_per_cm3": 9.07, "volume_Å3_per_atom": 18.79, "magnetic_order": "none", "formation_energy_with_spin_orbit_eV_per_atom": -0.353, "band_gap_with_spin_orbit_eV": 0.0, "states_at_fermi_level_with_spin_orbit_per_eV_per_atom": 0.5, "dimensions_of_bonding": 3, "is_polar": false, "nearest_neighbours_Å": {"Ta–Ru": 2.73, "Y–Ru": 2.82}, "neighbours": {"Y1": "8 Ru (4 at 2.84 and 4 at 2.99 Å), 4 Y at 3.33 Å and 2 Ta at 3.37 Å", "Y2": "8 Ru (2 at 2.82, 4 at 2.86 and 2 at 3.06 Å), 2 Ta at 3.35 Å and 4 Y (2 at 3.35 and 2 at 3.37 Å)", "Y3": "8 Ru (4 at 2.96, 2 at 2.97 and 2 at 2.99 Å) and 6 Y (2 at 3.33, 2 at 3.35 and 2 at 3.37 Å)", "Ta": "8 Ru (4 at 2.73 and 4 at 2.82 Å) and 6 Y (4 at 3.35 and 2 at 3.37 Å)", "Ru1": "2 Ta at 2.82 Å, 6 Y (2 at 2.82, 2 at 2.97 and 2 at 2.99 Å) and 5 Ru (1 at 3.07 and 4 at 3.24 Å)", "Ru2": "1 Ta at 2.73 Å, 7 Y at 2.84 to 3.06 Å and 3 Ru (1 at 3.19 and 2 at 3.24 Å)"}, "lowest_mixture_of_other_formulas": [{"formula": "Y2TaRu3", "space_group": "Cmmm", "share_of_atoms": 0.5, "formation_energy_eV_per_atom": -0.416, "structure_is_by_analogy": true}, {"formula": "Y3Ru2", "space_group": "I4/mmm", "share_of_atoms": 0.312, "formation_energy_eV_per_atom": -0.331, "structure_is_by_analogy": true}, {"formula": "YRu2", "space_group": "P6_3/mmc", "share_of_atoms": 0.188, "formation_energy_eV_per_atom": -0.314, "structure_is_from": "the Materials Project"}], "energy_above_that_mixture_meV_per_atom": 17}, "structure": {"cell": {"a": 4.73, "b": 6.733, "c": 14.163}, "sites": [["Y", "2a", 0, 0, 0], ["Y", "4i", 0, 0, 0.3327], ["Y", "4j", 0.5, 0, 0.1653], ["Ta", "2d", 0.5, 0, 0.5], ["Ru", "4h", 0, 0.2277, 0.5], ["Ru", "8l", 0, 0.263, 0.1564]], "relaxed_in": "r²SCAN", "before_relaxation": {"source": "a guess, made by putting other elements into another crystal's structure, and relaxing or resizing it with learned potentials", "space_group": "Immm", "cell": {"a": 4.738, "b": 6.738, "c": 14.199}, "sites": [["Y", "2a", 0, 0, 0], ["Y", "4i", 0, 0, 0.3313], ["Y", "4j", 0.5, 0, 0.1649], ["Ta", "2d", 0.5, 0, 0.5], ["Ru", "4h", 0, 0.2266, 0.5], ["Ru", "8l", 0, 0.263, 0.1567]]}}, "notes_on_the_results": {"notes": ["The relaxed crystal is itself among the listed phases, one built by analogy with a form of Ti₅TaRu₆.", "No lower state came from starting with parallel spins."]}, "run_times": {"relaxation_and_ground_state": ["The learned potential PET-MAD, first guess at the structure, which DFT may not use (12 atoms): 8 s on 4 vCPUs (AMD EPYC).", "r²SCAN single point, 4 runs (12 atoms): from 13 s (144 k-points, light settings) to 22 s (144 k-points, spin-polarised, light settings) on 4 vCPUs (AMD EPYC), summing to 75 s.", "r²SCAN single point (12 atoms, 432 k-points): 11 s on 16 vCPUs (AMD EPYC).", "r²SCAN relaxation (12 atoms, 200 k-points, 5 steps): 14 s on 16 vCPUs (AMD EPYC).", "r²SCAN single point with band energies (12 atoms, 192 k-points, bands at 175 k-points): 14 s on 16 vCPUs (AMD EPYC).", "r²SCAN single point with density of states (12 atoms, 72 k-points, 576-point k-mesh for the density of states): 10 s on 16 vCPUs (AMD EPYC).", "r²SCAN+SOC single point with density of states (12 atoms, 72 k-points, 576-point k-mesh for the density of states): 29 s on 16 vCPUs (AMD EPYC).", "Together these used 26 vCPU-minutes."]}}